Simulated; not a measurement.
{"formula": "HfZr5N5", "space_group": "C2/m", "property": "surface energy and work function", "of": {"face": "(0 0 1)", "terminations": ["Zr, with ZrN at 1.04 Å beneath it as cut", "ZrN, with ZrN at 1.02 Å and HfN at 2.01 Å beneath it as cut"]}, "method": {"name": "r²SCAN on a slab", "program": "dft", "known_error": "In our r²SCAN tests, work functions were 0.2 eV too low on average and up to 0.7 (37 faces of 16 crystals), and five elements' mean surface energies within 21% of measurement; compounds' are untested."}, "notes": ["The surface stress is rough: in our test on one face of a metal, it went from 0.8 to 1.9 N/m with the mesh and the thickness.", "The cut breaks 38.2 Zr–Zr (3.16 to 3.30 Å), 17.0 Zr–N (2.28 to 2.30 Å) and 4.2 Hf–Zr (3.23 Å) bonds per nm², for the two new faces together.", "The slab's two sides differ, so its energy and stress are their means, and any pair of numbers is in the order of the terminations.", "The slab is bare and stoichiometric. A learned potential (PET-OMat) chose its cut and starting positions, from which r²SCAN relaxed it, with its middle held. A reconstruction may have been missed, and no other thickness was tried.", "The values leave out spin–orbit coupling."], "values": {"mean_surface_energy_J_per_m2": 2.3, "work_function_eV": [3.02, 2.19], "mean_tensile_surface_stress_averaged_over_directions_N_per_m": 1.4, "outer_atoms_move_out_from_slab_middle_A": [{"Zr": -0.14}, {"N": -0.03, "Zr": -0.17}]}, "structure": {"cell": {"a": 10.254, "b": 4.591, "c": 6.453, "beta": 108.64}, "sites": [["Hf", "2a", 0, 0, 0], ["Zr", "2c", 0, 0, 0.5], ["Zr", "4i", 0.3255, 0, 0.6671], ["Zr", "4i", 0.3298, 0, 0.1626], ["N", "2b", 0, 0.5, 0], ["N", "4i", 0.1621, 0, 0.3258], ["N", "4i", 0.164, 0, 0.8383]], "relaxed_in": "r²SCAN", "starting_structure": "a calculated one from the Alexandria database", "slab": {"atoms": 22, "thickness_A": 12.2, "surface_cell": {"a": 4.59, "b": 5.62, "gamma": 114.1}}}, "ground_state": {"method": "r²SCAN", "program": "dft", "energy_above_hull_meV_per_atom": 15, "magnetic_order": "none"}, "notes_on_the_results": {"notes": ["Another cut of this face gives 2.25 J/m²."]}, "run_times": {"this_property": ["The learned potential PET-OMat, first guess at the structure, which DFT may not use (11 atoms): 11 s on 4 vCPUs (AMD EPYC).", "The learned potential PET-OMat, screening and relaxations of candidate slabs, 3 runs (at most 112 atoms): from 34 s (1 face) to 3.8 min (15 faces) on 16 vCPUs (AMD EPYC), summing to 5.0 min.", "r²SCAN relaxation in a fixed cell, 4 runs (cell with vacuum): from 40 s (22 atoms, 64 k-points, 7 steps) to 95 s (44 atoms, 35 k-points, 6 steps) on 16 vCPUs (AMD EPYC), summing to 4.0 min.", "r²SCAN single point, 8 runs: from 19 s (11 atoms, 1,584 k-points) to 84 s (22 atoms, 770 k-points) on 16 vCPUs (AMD EPYC), summing to 7.4 min.", "Together these used 4.4 vCPU-hours.", "These runs were for 4 cuts of its faces together."]}}